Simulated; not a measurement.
{"material": "AlN with Hf on 6.25% of the cation sites and compensating vacancies on 2.08% of the cation sites, as a (0001) film at +3% biaxial strain", "wanted": "its permittivity, stiffness and piezoelectric constants", "series": ["AlN with 3 Hf on cation sites and 1 cation vacancy, in a cell of 48 formula units, as a film: the strain changes", "AlN with 3 X on cation sites and 1 cation vacancy, in a cell of 48 formula units, as a film at +3% strain: the element X changes"], "method": "Plane-wave PAW DFT in our DFT code, at 0 K, in a neutral periodic cell of 48 formula units, Al44Hf3N48, with a smooth cutoff centred at 570 eV (510 in HSE06). Structures were searched with the learned potential PET-MAD, and relaxed on the forces of r²SCAN+rVV10. The cations are in one fixed quasi-random arrangement. Vacancies and guest anions are on the lowest sites that a search of the stress-free phase found. The film is a bulk cell with no surfaces, whose plane is held at this strain from the same composition's stress-free wurtzite phase (positive is tensile). Its height is free. Values in r²SCAN, PBEsol and LDA are each relaxed again in that functional, on its own lattice. Gaps are between the last filled and the first empty level on four k-points that include Γ, after a search for lower electronic states, and HSE06's are on the r²SCAN+rVV10 structures. Optical permittivities and Born charges are by perturbation theory, on k-points that our DFT code refines. The ions' harmonic response, the stiffness and the Berry phases are by finite differences on the k-point (¼, ¼, ¼).", "definitions": "Permittivities are relative and at fixed strain, stiffnesses are at fixed field, and piezoelectric constants are the proper ones. All are those of one domain, with no part from moving walls, hopping defects or a change of phase. Axis 3 is c, from a cation to the anion that it bonds along c, and the tensors are averaged about it. d33f = e33/C33 and e31f = e31 − e33·C13/C33 are a clamped film's, kt² = e33²/(e33² + ε₀·ε33·C33), and the sound speed is the longitudinal one at open circuit. Stiffnesses are the slopes of the stress in the strained state, and C13 is that of σ3. The effective polar frequency is that at which one vibration with all the Born charges' strength would give the ions' part of the permittivity. The shifts are means along axis 3, for a field or a strain along it, and linearity is tested only there. Coordinations are Hoppe's effective ones.", "known_errors": ["Mean errors of r²SCAN+rVV10 against measurements at room temperature, with marks that were set beforehand: undoped wurtzites' stiffness, 5% on 15 values (mark 10%); undoped wurtzites' piezoelectric constants, 17% on 6 values (mark 20%); undoped wurtzites' static permittivity, 8% on 5 values (mark 15%); AlScN's stiffness, 5% on 14 values (mark 10%) and 8% on 6 changes with doping (mark 50%); AlScN's piezoelectric constants e, 10% on 11 values (mark 20%) and 22% on 2 changes with doping (mark 50%); AlScN's piezoelectric constants d, 13% on 7 values (mark 30%); d33 in wurtzite alloys other than AlScN, 57% on 4 values (mark 30%), which misses; their gain in d33, 37% on 6 changes with doping (mark 50%); AlN alloys' coupling, 36% on 7 values (mark 30%) and 65% on 2 changes with doping (mark 50%), which misses; AlN alloys' sound speed, 6% on 5 values (mark 7%) and 20% on 3 changes with doping (mark 50%); AlN alloys' static permittivity, 19% on 8 values (mark 20%); wurtzites' optical permittivity, 12% on 11 values (mark 10%) and 37% on 5 changes with doping (mark 50%), which misses.", "For AlN and its alloys alone, the sizes were off by these amounts: static permittivity −35 to +15% (9 values); constants e −13 to +24% (14 values); constants d −22 to +28% (9 values); coupling −4 to +94% (7 values); stiffness −16 to +14% (19 values); optical permittivity −6 to −3% (3 values).", "Most alloys' measured values are films' or resonators', and laboratories differ by up to about half, so that error may not all be the method's. Strained films, GaN's piezoelectric constants and hosts other than AlN, GaN and ZnO weren't checked against measurements.", "Against denser k-meshes, in three alloys, the semilocal permittivities, stiffnesses and e33 moved by 0.2% at most, and the shears' e by under 2%.", "In 8 polar cells VASP, along our DFT code's patterns of shifts, differed on average by 12.6% in the ions' part of ε33, 1.2% in e33 and 0.3% in C33.", "In 12 nitride alloys, the standard deviation between two or three quasi-random arrangements was 0 to 8% in e33, 1 to 12% in d33f and 0 to 5% in ε33."], "phases": {"wurtzite": {"static_permittivity_33": {"r²SCAN+rVV10": 11.03, "r²SCAN": 10.96, "PBEsol": 12.05, "LDA": 11.8}, "static_permittivity_11": {"r²SCAN+rVV10": 8.75, "r²SCAN": 8.79, "PBEsol": 9.28, "LDA": 9.06}, "optical_permittivity_33": {"r²SCAN+rVV10": 4.64, "r²SCAN": 4.62, "PBEsol": 5.09, "LDA": 4.99}, "optical_permittivity_11": {"r²SCAN+rVV10": 4.47, "r²SCAN": 4.45, "PBEsol": 4.86, "LDA": 4.76}, "e33_C_per_m2": {"r²SCAN+rVV10": 2.56, "r²SCAN": 2.45, "PBEsol": 2.76, "LDA": 2.86}, "e31_C_per_m2": {"r²SCAN+rVV10": -0.43, "r²SCAN": -0.4, "PBEsol": -0.48, "LDA": -0.51}, "e15_C_per_m2": {"r²SCAN+rVV10": -0.12, "r²SCAN": -0.11, "PBEsol": -0.15, "LDA": -0.16}, "d33f_pm_per_V": {"r²SCAN+rVV10": 11.0, "r²SCAN": 10.35, "PBEsol": 13.67, "LDA": 13.77}, "e31f_C_per_m2": {"r²SCAN+rVV10": -1.62, "r²SCAN": -1.49, "PBEsol": -1.94, "LDA": -2.07}, "thickness_coupling_kt2_percent": {"r²SCAN+rVV10": 22.3, "r²SCAN": 20.7, "PBEsol": 26.1, "LDA": 27.4}, "C33_GPa": {"r²SCAN+rVV10": 232, "r²SCAN": 237, "PBEsol": 202, "LDA": 208}, "C11_GPa": {"r²SCAN+rVV10": 323, "r²SCAN": 322, "PBEsol": 302, "LDA": 317}, "C12_GPa": {"r²SCAN+rVV10": 102, "r²SCAN": 99, "PBEsol": 101, "LDA": 108}, "C13_GPa": {"r²SCAN+rVV10": 108, "r²SCAN": 105, "PBEsol": 107, "LDA": 113}, "C44_GPa": {"r²SCAN+rVV10": 124, "r²SCAN": 123, "PBEsol": 114, "LDA": 119}, "sound_speed_along_c_km_per_s": {"r²SCAN+rVV10": 8.93, "r²SCAN": 8.95, "PBEsol": 8.55, "LDA": 8.65}, "gap_eV": {"r²SCAN+rVV10": 3.06, "r²SCAN": 3.05, "PBEsol": 2.45, "LDA": 2.71, "HSE06": 3.78}, "lattice_constants_A": {"r²SCAN+rVV10": [3.233, 4.881], "r²SCAN": [3.236, 4.893], "PBEsol": [3.242, 4.875], "LDA": [3.216, 4.835]}, "what_explains_them_in_r²SCAN+rVV10": {"c_over_a": 1.51, "mean_u": 0.3955, "least_and_most_buckling_of_a_column_A": [0.06, 0.56], "volume_per_cation_site_A3": 22.09, "density_g_per_cm3": 3.751, "by_element": {"Al": {"coordination": 4.0, "bond_A": 1.918, "bader_charge_e": 2.5, "born_charge_11_33_e": [2.57, 2.76], "shift_against_N_pm_per_MV_per_cm": 0.26, "shift_against_N_pm_per_percent_of_strain": 1.28}, "Hf": {"coordination": 4.2, "bond_A": 2.071, "bader_charge_e": 2.36, "born_charge_11_33_e": [3.43, 4.16], "shift_against_N_pm_per_MV_per_cm": 0.45, "shift_against_N_pm_per_percent_of_strain": 2.38}, "N": {"coordination": 3.9, "bond_A": 1.925, "bader_charge_e": -2.43, "born_charge_11_33_e": [-2.57, -2.79]}}, "mean_stress_in_the_plane_GPa": 11.4, "vacancies'_and_guest_anions'_sites": [{"what": "cation vacancy", "bonded_sites": ["N", "N", "N", "N"], "nearest_dopant_A": 3.2}], "effective_polar_frequency_11_33_per_cm": [608, 537], "ions'_part_of_the_permittivity_33": {"linear": 6.39, "between fields of ±1 MV/cm": 6.38}, "with_the_ions_clamped": {"e33_C_per_m2": -0.28, "C33_GPa": 401}, "ions'_part_of_e33_C_per_m2": {"linear": 2.83, "between strains of ±0.5%": 2.84}}}}, "changes": {"from": "AlN with Hf on 6.25% of the cation sites and compensating vacancies on 2.08% of the cation sites, as a (0001) film at 0% biaxial strain", "the wurtzite phase's static permittivity along c": {"r²SCAN+rVV10": 1.01, "r²SCAN": 0.94, "PBEsol": 1.3, "LDA": 1.31, "methods_agree_on_the_sign": "yes"}, "the wurtzite phase's e33, in C/m²": {"r²SCAN+rVV10": 0.85, "r²SCAN": 0.8, "PBEsol": 0.96, "LDA": 0.99, "methods_agree_on_the_sign": "yes"}, "the wurtzite phase's d33 with its plane clamped, in pm/V": {"r²SCAN+rVV10": 5.78, "r²SCAN": 5.34, "PBEsol": 7.62, "LDA": 7.74, "methods_agree_on_the_sign": "yes"}, "the wurtzite phase's thickness coupling kt², in %": {"r²SCAN+rVV10": 13.2, "r²SCAN": 12.2, "PBEsol": 15.8, "LDA": 16.6, "methods_agree_on_the_sign": "yes"}, "the wurtzite phase's C33, in GPa": {"r²SCAN+rVV10": -95, "r²SCAN": -91, "PBEsol": -96, "LDA": -103, "methods_agree_on_the_sign": "yes"}}, "r²SCAN+rVV10_structure_of_the_wurtzite_phase": {"cell_A": [[9.698, 0.0, 0.0], [0.0, 11.198, 0.0], [0.0, 0.0, 9.762]], "fractional_positions": {"Al": "0.9995 0.0014 0.0000; 0.1656 0.2519 0.0008; 0.0019 0.1667 0.2512; 0.1648 0.4182 0.2501; 0.9953 0.9998 0.5036; 0.1641 0.2554 0.5018; 0.0025 0.1669 0.7513; 0.1625 0.4203 0.7514; 0.9997 0.5009 0.0002; 0.1651 0.7481 0.9997; 0.0029 0.6670 0.2514; 0.1607 0.9137 0.2455; 0.9983 0.5001 0.5013; 0.1612 0.7452 0.5042; 0.9963 0.6683 0.7502; 0.1617 0.9144 0.7542; 0.3327 0.9996 0.0034; 0.5015 0.2479 0.0040; 0.3308 0.1713 0.2464; 0.4985 0.4128 0.2552; 0.5035 0.2493 0.4977; 0.3301 0.1662 0.7555; 0.3314 0.5019 0.0040; 0.4982 0.7495 0.9905; 0.3287 0.6697 0.2511; 0.5020 0.9188 0.2457; 0.3269 0.5047 0.4956; 0.5034 0.7455 0.5119; 0.3277 0.6740 0.7498; 0.5019 0.9149 0.7537; 0.6684 0.0003 0.9996; 0.8352 0.2490 0.0005; 0.6692 0.1654 0.2505; 0.8371 0.4103 0.2510; 0.6726 0.9989 0.5020; 0.8352 0.2496 0.5023; 0.6709 0.1624 0.7507; 0.8390 0.4136 0.7512; 0.6704 0.4974 0.9978; 0.8349 0.7510 0.9897; 0.8377 0.9207 0.2508; 0.6744 0.5014 0.5031; 0.8333 0.7501 0.5115; 0.8358 0.9155 0.7505", "Hf": "0.3331 0.9978 0.4922; 0.4995 0.4179 0.7389; 0.6674 0.6675 0.2265", "N": "0.0016 0.0032 0.1950; 0.1657 0.2525 0.1956; 0.0023 0.1666 0.4468; 0.1640 0.4182 0.4443; 0.0030 0.0041 0.6977; 0.1687 0.2532 0.6976; 0.0020 0.1675 0.9465; 0.1675 0.4175 0.9472; 0.9990 0.5001 0.1953; 0.1653 0.7493 0.1945; 0.9983 0.6636 0.4453; 0.1539 0.9097 0.4422; 0.9999 0.4993 0.6963; 0.1624 0.7515 0.6978; 0.0010 0.6650 0.9461; 0.1667 0.9166 0.9500; 0.3307 0.0022 0.2049; 0.5001 0.2479 0.1989; 0.3321 0.1777 0.4423; 0.4983 0.4178 0.4543; 0.3287 0.0030 0.7018; 0.4993 0.2356 0.6933; 0.3332 0.1670 0.9508; 0.4990 0.4153 0.9514; 0.3344 0.5003 0.1994; 0.4840 0.7584 0.1914; 0.3313 0.6688 0.4442; 0.5131 0.9122 0.4410; 0.3184 0.5095 0.6901; 0.4750 0.7630 0.6953; 0.3307 0.6652 0.9463; 0.4996 0.9197 0.9492; 0.6684 0.0004 0.1947; 0.8358 0.2461 0.1958; 0.6683 0.1661 0.4459; 0.8366 0.4137 0.4443; 0.6678 0.9992 0.6967; 0.8372 0.2459 0.6971; 0.6672 0.1674 0.9467; 0.8362 0.4143 0.9470; 0.6673 0.4821 0.1973; 0.8494 0.7594 0.1925; 0.6681 0.6656 0.4470; 0.8340 0.9183 0.4448; 0.6793 0.4810 0.6902; 0.8536 0.7619 0.6962; 0.6668 0.6648 0.9929; 0.8341 0.9198 0.9463"}}, "run_times": ["one phase's search with PET-MAD, and its r²SCAN+rVV10 relaxations in our DFT code (95 atoms): 683 s on 4 vCPUs (AMD EPYC).", "one phase's search with PET-MAD, and its r²SCAN+rVV10 relaxations in our DFT code (95 atoms): 652 s on 8 vCPUs (AMD EPYC).", "one phase's r²SCAN+rVV10 relaxations in our DFT code as a clamped film, with starts and steps from PET-MAD (95 atoms): 279 s on 8 vCPUs (Intel Xeon).", "r²SCAN+rVV10 relaxations and responses to fields and strains, for 1 phase, in our DFT code (95 atoms): 1,178 s on 16 vCPUs (Intel Xeon Platinum 8488C).", "the phases relaxed again in r²SCAN, in our DFT code, with steps from PET-MAD (95 atoms): 237 s on 8 vCPUs (Intel Xeon).", "r²SCAN relaxations and responses to fields and strains, for 1 phase, in our DFT code (95 atoms): 396 s on 16 vCPUs (AMD EPYC).", "the phases relaxed again in PBEsol, in our DFT code, with steps from PET-MAD (95 atoms): 47 s on 8 vCPUs (AMD EPYC).", "PBEsol relaxations and responses to fields and strains, for 1 phase, in our DFT code (95 atoms): 622 s on 16 vCPUs (Intel Xeon).", "the phases relaxed again in LDA, in our DFT code, with steps from PET-MAD (95 atoms): 214 s on 8 vCPUs (Intel Xeon).", "LDA relaxations and responses to fields and strains, for 1 phase, in our DFT code (95 atoms): 440 s on 16 vCPUs (Intel Xeon).", "HSE06 single points in our DFT code, with a search for lower electronic states (95 atoms): 11 s on one H100."]}